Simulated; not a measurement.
{"formula": "Co3Rh4", "space_group": "I4/mmm", "property": "magnetocrystalline anisotropy and orbital moments", "method": {"name": "r²SCAN with spin–orbit coupling, in the projected form, by second variation, summed by tetrahedra", "program": "dft", "known_error": "On 20 ferromagnetic metals in our tests, given their measured structures and orders, it had the measured easy direction for 16 and the anisotropy constant within a factor of two for 10, but another order can reverse its sign. r²SCAN has no unique form for spins that can tilt. On 60 random magnets with small cells, in the DFT code but with smearing, older PAW data and coarser k-meshes, the spin–orbit part in its multicollinear form, which we trust less, differed from the projected form's by a median of 21%, and had the other sign for 6. In the projected form, second variation came within 10% of self-consistent runs for 56 of the 58 of those that had both."}, "notes": ["The anisotropy field is 2K/M, the magnetic hardness is √(K/μ₀M²), and the bound on the energy product is for a coercivity as large as that field.", "The anisotropy is for 0 K, and includes the dipolar energy. We haven't tested the orbital moments against measurements.", "An element's sites are numbered as they come in the structure.", "The remaining notes are on the crystal's structure and ground state.", "r²SCAN puts the magnetic metals Cr, Fe and Co too low in energy beside many of their compounds, so one that has been made can seem unstable, most of all where that element is among its competing phases.", "r²SCAN can give a metal moments that are too large, or that the real one lacks, and can choose the wrong order."], "caution": "The crystal's structure or ground state is in some doubt; see the notes after the results.", "values": {"anisotropy_constant_MJ_per_m3": 1.66, "anisotropy_energy_meV_per_magnetic_atom": 0.31, "easy_axis": "c", "direction_is_clear_of_the_k_point_error": true, "anisotropy_field_T": 3.2, "magnetic_hardness_parameter": 1.11, "bound_on_the_energy_product_kJ_per_m3": 337, "spin_magnetisation_T": 1.3, "orbital_moments_μB": {"spins along c": {"Co1": 0.094, "Co2": 0.08, "Rh1": 0.06, "Rh2": 0.057}, "spins along a": {"Co1": 0.087, "Co2": 0.076, "Rh1": 0.075, "Rh2": 0.073}}}, "structure": {"cell": {"a": 2.718, "c": 24.344}, "sites": [["Co", "2a", 0, 0, 0], ["Co", "4e", 0, 0, 0.2792], ["Rh", "4e", 0, 0, 0.151], ["Rh", "4e", 0, 0, 0.4296]], "relaxed_in": "r²SCAN", "starting_structure": "a calculated one from the Alexandria database"}, "ground_state": {"method": "r²SCAN", "program": "dft", "energy_above_hull_meV_per_atom": 60, "magnetic_order": "ferromagnetic"}, "notes_on_the_results": {"notes": ["Spin–orbit coupling is added to the collinear state by second variation. In r²SCAN the spin moments within atomic spheres are Co1 2.28, Co2 2.16, Rh1 0.96, Rh2 0.97 μB. The magnetic atoms are taken to be those of Co1 and Co2.", "The easy axis is c. Spins at right angles to it, along a, cost 0.310 meV per magnetic atom more, so K = 1.66 MJ/m³, to within about 0.07 from the k-points and how they are summed.", "In meV per magnetic atom, the energy along a less that along c is made of +0.316 from spin–orbit coupling in second variation with smearing, +0.016 from removing the smearing and −0.022 from the dipolar fields between the atoms (without a sample's shape). Half the change in each element's spin–orbit energy is Co −0.069, Rh +0.364. That splits what two elements cause together equally between them, and would add up to the first part if second order were exact.", "Orbital moments are means over a site's atoms, projected on orthogonalised (Löwdin) atomic orbitals, in second variation, and positive where parallel to the atom's spin.", "The dipolar part is summed over the spin density of the run without spin–orbit coupling. It leaves out each atom's field on itself, taking an atom to be all the points that lie nearest to it. With touching spheres as the atoms, it would be −0.021 meV per magnetic atom, in place of −0.022.", "In its projected form, r²SCAN sees the spin density only along the direction that is being tested, so a tilt of the spins away from that direction has no exchange field.", "By the DFT code's own check, the state without spin–orbit coupling may be unstable. No lower one was sought, and it could have another anisotropy.", "The finest k-mesh has 10,584 points. The directions' energies are summed on it by tetrahedra, which have no smearing but converge more slowly with the k-mesh. The density, the spin and orbital moments and the elements' shares have a Gaussian smearing of 0.1 eV. The PAW data and the cutoff, of 561 eV, are the defaults of the DFT code.", "The remaining notes are on the crystal's structure and ground state.", "The ground state leaves out spin–orbit coupling, which is strong on Rh, and can change or remove the moments, and with them the order and any gap."]}, "run_times": {"this_property": ["r²SCAN single point (7 atoms, 392 k-points, spin-polarised): 21 s on 4 vCPUs (Intel Xeon).", "NumPy and SciPy, dipolar sum over the spin density: 3 s on 4 vCPUs (Intel Xeon).", "r²SCAN single point with force-theorem magnetic anisotropy, continued from the converged state, 3 runs (7 atoms, 392 k-points, spin-polarised): from 37 s to 4.3 min (10,584-point k-mesh for the non-self-consistent bands) on 4 vCPUs (Intel Xeon), summing to 7.1 min.", "Together these used 30 vCPU-minutes."]}}